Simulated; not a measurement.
{"formula": "Ca3PdGa3Si2", "space_group": "P-62m", "property": "Bader charges", "method": {"name": "r²SCAN, with Bader's analysis of the density", "program": "our DFT code", "known_error": "In our tests on over 100 crystals, our DFT code's and VASP's mean charges of an element differed by 0.01 e in the median, and by about 0.3 e at most, in perchlorates, where our DFT code's match a calculation with all the electrons."}, "notes": ["A Bader charge is not an oxidation state: in a salt it's usually smaller, and in an alloy it also counts how the atoms share the space.", "Our own script averages the atoms' charges, and gives any maximum of the density on a bond between two like atoms of a non-metal or metalloid to those atoms.", "Electrons between the atoms, as in an electride, count as an atom's unless the density has a maximum there."], "structure": {"cell": {"a": 6.856, "c": 4.38}, "sites": [["Ca", "3f", 0.4225, 0, 0], ["Pd", "1a", 0, 0, 0], ["Ga", "3g", 0.7609, 0, 0.5], ["Si", "2d", "1/3", "2/3", 0.5]], "relaxed_in": "r²SCAN", "starting_structure": "a calculated one from the Alexandria database"}, "values": {"mean_charges_e": {"Ca": 1.33, "Pd": -1.11, "Ga": -0.1, "Si": -1.29}, "mean_basin_volumes_Å3": {"Ca": 13.4, "Pd": 24.0, "Ga": 19.6, "Si": 27.6}}, "ground_state": {"method": "r²SCAN", "program": "our DFT code", "energy_above_hull_meV_per_atom": 81, "magnetic_order": "none"}, "run_times": {"this_property": ["Our DFT code, r²SCAN single point with Bader charges (9 atoms, 539 k-points): 23 s on 4 vCPUs (AMD EPYC)."]}}